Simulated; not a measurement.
{"formula": "CuMnCrO4", "space_group": "Imma", "property": "surface energy and band edges", "of": {"face": "(0 0 1)", "terminations": ["2 O, with 2 Cr at 0.16 Å beneath it as cut", "Cu, with Mn2O4 at 1.02 Å beneath it as cut"]}, "method": {"name": "r²SCAN on a slab", "program": "dft", "known_error": "Magnets with a gap are untested, and on ten faces of other crystals ionisation energies were on average 0.8 eV too low in r²SCAN and 0.4 eV off in HSE06, and up to 1.7 and 1.1 too low."}, "notes": ["The slab was started in the crystal's magnetic order, and no other was tried at the face.", "The band edges given are the crystal's own.", "The surface stress is rough: in our test on one face of a metal, it went from 0.8 to 1.9 N/m with the mesh and the thickness.", "The moments are sizes, for each element's outermost atoms, however deep those lie. Each is within a sphere whose radius is about 0.4 of its atom's shortest bond, so a change in that bond at the face changes the value by that alone.", "The cut breaks 5.9 Cr–O (1.99 Å), 5.9 Cu–O (1.99 Å) and 5.9 Mn–O (1.92 Å) bonds per nm², for the two new faces together.", "The slab's two sides differ, so its energy and stress are their means, and any pair of numbers is in the order of the terminations.", "In r²SCAN+U (U = 1.7 eV on Mn and 1 eV on Cr) the crystal is a metal. Here it's relaxed and cut without the U, which our slabs keep only for closed shells, or for magnets with a clear gap. The slab's d or f electrons may still have settled in other orbitals than the crystal's, which isn't checked directly.", "The slab's atoms weren't shaken in DFT, so any distortion that orders the orbitals at the face may have been missed. In our tests with a U on six faces whose ions have a choice of orbitals, shaking lowered two surface energies, by 12 and 23%.", "The slab is bare and stoichiometric. A learned potential (PET-OMat) chose its cut and starting positions, from which r²SCAN relaxed it, with its middle held. A reconstruction may have been missed.", "The remaining notes are on the crystal's structure and ground state.", "r²SCAN can choose the wrong magnetic order, or give one to a crystal that really has none."], "caution": "Some of these results are doubtful; see the notes after them.", "values": {"mean_surface_energy_J_per_m2": 1.2, "ionisation_energy_eV": [4.84, 4.57], "electron_affinity_eV": [4.39, 4.12], "work_function_eV": [4.7, 4.43], "mean_tensile_surface_stress_averaged_over_directions_N_per_m": -0.9, "outer_atoms_move_out_from_slab_middle_A": [{"O": -0.17}, {"Cu": -0.66}], "moment_within_spheres_of_topmost_atoms_μB": [{"Cr": 2.21, "Mn": 2.54}, {"Cr": 2.33, "Mn": 3.11}], "their_moment_within_spheres_in_the_crystal_μB": [{"Cr": 2.36, "Mn": 2.69}, {"Cr": 2.36, "Mn": 2.69}]}, "structure": {"cell": {"a": 5.866, "b": 5.826, "c": 8.266}, "sites": [["Cu", "4e", 0, 0.25, 0.6233], ["Mn", "4a", 0, 0, 0], ["Cr", "4c", 0.25, 0.25, 0.25], ["O", "8h", 0, 0.0227, 0.2312], ["O", "8i", 0.22, 0.25, 0.0096]], "relaxed_in": "r²SCAN", "starting_structure": "a calculated one from the Alexandria database", "slab": {"atoms": 84, "thickness_A": 24.8, "surface_cell": {"a": 5.83, "b": 5.87, "gamma": 90.0}}}, "ground_state": {"method": "r²SCAN", "program": "dft", "energy_above_hull_meV_per_atom": 0, "magnetic_order": "antiferromagnetic"}, "notes_on_the_results": {"notes": ["The slab has next to no gap. That may be because its faces have states of their own or charge passes between them, but also because its d or f electrons have filled other orbitals than in the crystal, so all its values are doubtful.", "A calculation of the band edges in HSE06 failed.", "Another cut of this face gives 1.3 J/m², as the mean of its two sides.", "The remaining notes are on the crystal's structure and ground state.", "In its magnetic order, a distortion shifts atoms by up to 0.02 Å, which is averaged out in the structure that is given.", "Without a U, the gap in r²SCAN of a compound with moments on an open d shell can be several times too narrow."]}, "run_times": {"this_property": ["The learned potential PET-OMat, first guess at the structure, which DFT may not use (28 atoms): 13 s on 4 vCPUs (AMD EPYC).", "The learned potential PET-OMat, screening and relaxations of candidate slabs, 4 runs: from 1.7 min (at most 96 atoms, 1 face) to 13 min (at most 194 atoms, 6 faces) on 16 vCPUs (AMD EPYC), summing to 23 min.", "r²SCAN single point, 27 runs (spin-polarised): from 26 s (28 atoms, 5×5×5 k-mesh) to 20 min (84 atoms, 60 k-points, cell with vacuum) on 16 vCPUs, summing to 2.7 h.", "r²SCAN single point, 5 runs (140 atoms, spin-polarised, cell with vacuum): from 13 min (60 k-points) to 28 min (49 k-points) on 32 vCPUs (Intel Xeon), summing to 1.7 h.", "r²SCAN relaxation in a fixed cell, 14 runs (spin-polarised, cell with vacuum): from 65 s (56 atoms, 16 k-points, 7 steps) to 16 min (84 atoms, 49 k-points, 5 steps) on 16 vCPUs, summing to 99 min.", "r²SCAN relaxation in a fixed cell, 3 runs (140 atoms, spin-polarised, cell with vacuum): from 15 min (28 k-points, 7 steps) to 19 min (25 k-points, 6 steps) on 32 vCPUs (Intel Xeon), summing to 49 min.", "HSE06 single point with band energies (28 atoms, 24 k-points, bands at 2 k-points, spin-polarised): 94 s on 16 vCPUs (Intel Xeon).", "PBEsol+U single point (28 atoms, 8 k-points, spin-polarised): 12 s on 4 vCPUs (Intel Xeon).", "HSE06 single point, 5 runs (spin-polarised): from 66 s (28 atoms, 24 k-points) to 38 min (84 atoms, 8 k-points, cell with vacuum) on 16 vCPUs, summing to 92 min.", "HSE06 single point (84 atoms, 8 k-points, spin-polarised, cell with vacuum): 20 min on 32 vCPUs (Intel Xeon).", "r²SCAN single point with band energies (28 atoms, 24 k-points, bands at 1 k-point, spin-polarised): 29 s on 4 vCPUs (Intel Xeon).", "r²SCAN single point with band energies, 4 runs (spin-polarised): from 13 s (28 atoms, 64 k-points, bands at 1 k-point) to 65 min (140 atoms, 16 k-points, bands at 20 k-points, cell with vacuum) on 16 vCPUs, summing to 84 min.", "r²SCAN single point with band energies, 2 runs (140 atoms, 60 k-points, bands at 22 k-points, spin-polarised, cell with vacuum): 27 to 33 min each on 32 vCPUs (Intel Xeon).", "HSE06 single point, unfinished (56 atoms, 16 k-points, spin-polarised, cell with vacuum): 5.0 h on 16 vCPUs (Intel Xeon).", "Together these used 326 vCPU-hours.", "These runs were for 6 cuts of its faces together."]}}